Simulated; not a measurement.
{"formula": "NaLi2SbCl8", "space_group": "P-1", "property": "electric field gradients and quadrupole couplings", "method": {"name": "r²SCAN+rVV10", "program": "dft", "known_error": "In our tests on 74 crystals, 83 quadrupole couplings of various elements lay typically 10% from the measured ones, and within 25% four times in five, though small ones can be far off."}, "notes": ["The gradients are for atoms at rest. Vzz is the tensor's principal value of largest size. A coupling is the size of eQVzz/h, for the isotope's tabulated quadrupole moment Q (Stone, IAEA, INDC(NDS)-0833, 2021). A site's number counts its element's sites in the structure's order.", "Spin–orbit coupling is left out, which can move the gradients at and beside Sb. In our tests it moved some heavy elements' by next to nothing, and Bi's in Bi₂Se₃ by over half.", "The remaining notes are on the crystal's structure and ground state.", "The gap of a halide in r²SCAN+rVV10 is typically 25 to 35% too narrow, by our tests."], "caution": "Some of these results are doubtful; see the notes after them.", "structure": {"cell": {"a": 6.276, "b": 7.389, "c": 7.44, "alpha": 65.73, "beta": 90.03, "gamma": 73.6}, "sites": [["Na", "1a", 0, 0, 0], ["Li", "2i", 0.5127, 0.5057, 0.8019], ["Sb", "1g", 0, 0.5, 0.5], ["Cl", "2i", 0.2355, 0.7238, 0.4004], ["Cl", "2i", 0.2305, 0.3047, 0.817], ["Cl", "2i", 0.2377, 0.2777, 0.3749], ["Cl", "2i", 0.3022, 0.7551, 0.8929]], "relaxed_in": "r²SCAN+rVV10", "starting_structure": "a calculated one from the Alexandria database"}, "values": {"sites": {"Na": {"Vzz_1e21_V_per_m2": -1.85, "asymmetry": 0.27, "isotope": "23Na", "quadrupole_coupling_size_MHz": 4.64, "highest_NQR_line_MHz": 2.35}, "Li": {"Vzz_1e21_V_per_m2": -0.115, "asymmetry": 0.6, "isotope": "7Li", "quadrupole_coupling_size_MHz": 0.111, "highest_NQR_line_MHz": 0.059}, "Sb": {"Vzz_1e21_V_per_m2": -4.36, "asymmetry": 0.96, "isotope": "121Sb", "quadrupole_coupling_size_MHz": 57.2, "highest_NQR_line_MHz": 15.2}, "Cl1": {"Vzz_1e21_V_per_m2": 21.9, "asymmetry": 0.11, "Vzz_axis": "towards a neighbouring Sb", "isotope": "35Cl", "quadrupole_coupling_size_MHz": 43.3, "highest_NQR_line_MHz": 21.7}, "Cl2": {"Vzz_1e21_V_per_m2": 23.9, "asymmetry": 0.28, "Vzz_axis": "towards a neighbouring Sb", "isotope": "35Cl", "quadrupole_coupling_size_MHz": 47.3, "highest_NQR_line_MHz": 23.9}, "Cl3": {"Vzz_1e21_V_per_m2": 25.9, "asymmetry": 0.15, "Vzz_axis": "towards a neighbouring Sb", "isotope": "35Cl", "quadrupole_coupling_size_MHz": 51.2, "highest_NQR_line_MHz": 25.7}, "Cl4": {"Vzz_1e21_V_per_m2": -2.59, "asymmetry": 0.84, "Vzz_axis": "at 79° to its shortest bond (to Li)", "isotope": "35Cl", "quadrupole_coupling_size_MHz": 5.11, "highest_NQR_line_MHz": 2.84}}}, "ground_state": {"method": "r²SCAN+rVV10", "program": "dft", "energy_above_hull_meV_per_atom": 69, "magnetic_order": "none"}, "notes_on_the_results": {"notes": ["By Löwdin's projections, Cl1's p orbital along the axis of Vzz holds 1.54 electrons, and the two across it 1.94 each on average; Cl2's p orbital along the axis of Vzz holds 1.52 electrons, and the two across it 1.94 each on average; Cl3's p orbital along the axis of Vzz holds 1.49 electrons, and the two across it 1.94 each on average. These counts move charge from anions to cations, so they compare only between sites with like neighbours, and to about 0.03 electron. In our tests such counts followed large changes of a gradient, but not always those of about 10%.", "Where the asymmetry is near 1, Vzz's sign and axis say little.", "The remaining notes are on the crystal's structure and ground state.", "The crystal's relaxation moved far from the starting structure."]}, "run_times": {"this_property": ["r²SCAN+rVV10 single point with electric field gradients (12 atoms, 150 k-points): 12 s on 16 vCPUs (Intel Xeon).", "r²SCAN+rVV10 single point (12 atoms, 150 k-points): 16 s on 16 vCPUs (Intel Xeon).", "Together these used 7.5 vCPU-minutes."]}}